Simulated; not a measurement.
{"property": "core-level binding energies and their shifts (XPS)", "surface": "bare β-Si₃N₄(0001)", "species": "SiH3(NSi2H6) (trisilylamine), after a reaction on the surface. It is split into H6NSi3 (bonded to the surface's N and Si) and 3 × H (bonded to the surface's Si). Within the adsorbate 3 Si–H bonds opened.", "structure_from": "r²SCAN+rVV10 in our DFT code relaxed it, after a search with a learned potential. That search was for the whole adsorbate and met this product on the way, so other products may lie lower, and the barrier to it wasn't calculated. In that functional it lies at -8.39 eV from the clean slab and the free adsorbate.", "series": ["Core levels of the products of the adsorption of the monoaminosilanes on bare β-Si₃N₄(0001), changing the amino group", "Core levels of the products of the adsorption of SiH3(NSi2H6) on β-Si₃N₄(0001), changing how the surface is ended"], "slab": "The slab was cut from the bulk crystal, with five atomic planes. Its lowest layers are held at the bulk's places, and their cut bonds are capped with H. Its top was annealed with the learned potential PET-MAD-S 1.6, and r²SCAN+rVV10 then chose among several forms. Here its cell has 48 Si, 61 N and 27 H in all, on 1.50 nm², which makes 0.67 of the added species per nm². This is the cleaved face, whose threefold Si and twofold N atoms have states in the gap. The crystal's own narrow channels run straight through the slab, to its held back. The clean face is metastable, as a rearranged form of a slab of 123 atoms lies about 1.5 eV lower in r²SCAN+rVV10.", "definition": "A binding energy is the energy that takes one electron out of that atom's core shell, with the other electrons relaxed and the nuclei held, as in the main line of an X-ray photoelectron spectrum (XPS). It counts from the clean face's vacuum level, with the substrate's own lines held where they are on the clean face, as spectra are aligned in practice. A measured spectrum counts from the sample's Fermi level, and so lies several eV lower, so it's the distances between the lines here, the substrate's included, that compare with one. A shift is this line less the other, so that a positive one is a higher binding energy. Its initial-state part is the change in the depth of the shell's Kohn–Sham level without a hole, and its final-state part is the rest, which is negative where the hole is better screened. Satellites, multiplets and vibrations are left out.", "method": "Plane-wave PAW DFT in VASP 6.6.1, in r²SCAN, HSE06 and PBEsol, all on that one structure, with a cutoff of 450 eV, real-space projectors, Gaussian smearing of 0.05 eV, the Γ point, and the Coulomb kernel cut off across the vacuum. The PAW files are Si_GW, N_GW and H. Each energy is the difference of two self-consistent total energies, with and without the hole (ΔSCF). The hole is spherical and has no spin, and the rest of the core is frozen. The runs have no spin. The electron leaves the slab. Our own classical correction turns the thin slab, with a hole in every cell, into a thick solid with one hole. It treats the hole as a charge in a layered dielectric (after Komsa and Pasquarello, Phys. Rev. Lett. 110, 095505, 2013), whose permittivity is the slab's own answer to a field in r²SCAN. With a hole the bands' fillings are held, with few or no empty bands, so VASP's warnings of too few bands and of their order are expected. The energy is minimised until a step gains under 3 meV, or for at most 16 steps (twice, if those still gain over 30), in PBEsol from the ground state's orbitals, and then in each other functional from the last one's. That aims at the state which grows out of the ground state, though where the hole pulls an empty level down, electrons can drift into it. Charges are Bader's, from critic2, and count the hole's own. They're only a rough guide to a shift, since a hole makes its atom's basin swell, and the border between two atoms of one element moves easily. So a species' gain of Bader electrons overstates what the hole draws from the slab, most of all where its atom is bonded to the surface. A bond here is a distance within about 0.4 Å of the sum of two covalent radii. For H that is 0.3 Å, so a line's fragment may be named without an H that bridges to the surface.", "scale": "The calculation gives only differences, so each functional is made to match one measured line of each element, which no shift depends on: Si 2p3/2 at 107.1 eV in SiH4 gas (our estimate from the 107.3 eV that Ozaki et al., 2016 give for Si 2p, which we take for the doublet's centre); N 1s at 405.52 eV in NH3 gas (as given by Jana and Herbert, 2023).", "known_errors": "Our lab check was on OH, water and small molecules on oxides, half of them on TiO₂. r²SCAN missed 14 measured shifts between two lines of one element in one sample by 0.30 eV on average, or 11% of their mean size (HSE06 by 0.31 eV and PBEsol by 0.29 eV), and by 1.1 at most, and had the right sign in 14 of the 14 of 0.2 eV or more. It missed 4 distances between lines of unlike elements by 0.34 eV on average, or 0.16% (HSE06 by 0.26 eV and PBEsol by 0.53 eV), and by 0.5 at most. That met our own marks. It had no case like this one, with such a species on this sort of substrate, so these values' errors may be larger. On the molecules by which we chose the PAW files, r²SCAN's shifts differed on average from those of all-electron PySCF, whose whole core relaxes, by 0.18 eV for Si (7%; 6 molecules; 0.11 eV in the final-state part alone) and 0.04 eV for N (1%; 8 molecules; 0.02 eV in the final-state part alone). In tests on a few insulators and semiconductors, a line moved by 0.03 eV on average and 0.16 at most with the holes twice as far apart, at the same coverage (21 holes, in PBEsol); by 0.03 eV on average and 0.10 at most with a thicker slab (9 holes, in PBEsol); by 0.01 eV on average and 0.08 at most with a finer k-mesh (15 holes, in PBEsol); by 0.03 eV on average and 0.13 at most with a cutoff of 600 eV and exact projectors (9 holes, in r²SCAN). Between our thin slabs of one compound, the distance of the substrate's own lines from each other varies by up to about 0.4 eV (0.7 in SrTiO₃). No shift of a surface species from a free molecule was checked against measurements, and such a one also has the error of the face's vacuum level. The lines are for this coverage, and include the field of the species in the other cells. In three PBEsol tests outside metals, a quarter of the coverage moved a line by 0.14 to 0.37 eV, or 14 to 27% of the species' change to the vacuum level. A line also depends on its structure: bonds 0.02 Å shorter moved one molecule's Hf 4f by 0.22 eV.", "substrate": {"about": "Its own lines are of a hole on one atom near the clean slab's middle, which is only 3 Å under its outermost atoms, moved by their initial-state shifts to the mean of that element's atoms there.", "binding_energy_eV": {"Si 2p3/2": {"r²SCAN": 106.81, "HSE06": 106.81, "PBEsol": 106.73}, "N 1s": {"r²SCAN": 402.64, "HSE06": 402.66, "PBEsol": 402.81}}, "standard_deviation_of_those_atoms'_levels_in_r²SCAN_eV": {"Si": 0.15, "N": 0.25}, "electronic_permittivity_in_the_slab's_middle_in_r²SCAN": 4.3, "change_of_the_vacuum_level_from_the_clean_face's_in_r²SCAN_eV": -0.56}, "lines": [{"line": "Si 2p3/2", "atom": "Si1", "which_is": "Si in H6NSi3, bonded to 2 H and N, and to N of the surface", "atoms_like_it_with_itself": 2, "bond_lengths_ang": {"H": [1.47, 1.48], "N": [1.76], "surface N": [1.78]}, "height_over_the_clean_face's_outermost_heavy_atom_ang": 1.5, "binding_energy_eV": {"r²SCAN": 107.43, "HSE06": 107.49, "PBEsol": 107.33}, "shifts": [{"from": "the substrate's own line", "eV": {"r²SCAN": 0.62, "HSE06": 0.68, "PBEsol": 0.6}, "initial-state_part_in_r²SCAN_eV": 0.39, "final-state_part_in_r²SCAN_eV": 0.23}, {"from": "free SiH3(NSi2H6)'s Si bonded to 3 H and N", "eV": {"r²SCAN": 0.28, "HSE06": 0.34, "PBEsol": 0.22}, "initial-state_part_in_r²SCAN_eV": 1.68, "final-state_part_in_r²SCAN_eV": -1.4}], "in_r²SCAN": {"bader_charge_without_and_with_the_hole_e": [2.84, 2.37], "species'_gain_of_bader_electrons_with_the_hole": 0.44, "range_of_the_like_atoms'_initial-state_shifts_from_this_one_eV": [0.0, 0.07], "correction_for_the_hole's_images_already_included_eV": 2.05}}, {"line": "Si 2p3/2", "atom": "Si2", "which_is": "Si in H6NSi3, bonded to 2 H and N, and to N of the surface", "atoms_like_it_with_itself": 1, "bond_lengths_ang": {"H": [1.47, 1.66], "N": [1.72], "surface N": [1.69]}, "height_over_the_clean_face's_outermost_heavy_atom_ang": 1.2, "binding_energy_eV": {"r²SCAN": 107.89, "HSE06": 108.03, "PBEsol": 107.74}, "shifts": [{"from": "the substrate's own line", "eV": {"r²SCAN": 1.08, "HSE06": 1.22, "PBEsol": 1.01}, "initial-state_part_in_r²SCAN_eV": 1.2, "final-state_part_in_r²SCAN_eV": -0.12}, {"from": "free SiH3(NSi2H6)'s Si bonded to 3 H and N", "eV": {"r²SCAN": 0.73, "HSE06": 0.88, "PBEsol": 0.63}, "initial-state_part_in_r²SCAN_eV": 2.49, "final-state_part_in_r²SCAN_eV": -1.76}], "in_r²SCAN": {"bader_charge_without_and_with_the_hole_e": [2.84, 2.31], "species'_gain_of_bader_electrons_with_the_hole": 0.55, "correction_for_the_hole's_images_already_included_eV": 1.98}}, {"line": "N 1s", "atom": "N3", "which_is": "N in H6NSi3, bonded to 3 Si", "atoms_like_it_with_itself": 1, "bond_lengths_ang": {"Si": [1.72, 1.75, 1.76]}, "height_over_the_clean_face's_outermost_heavy_atom_ang": 1.4, "binding_energy_eV": {"r²SCAN": 404.09, "HSE06": 404.16, "PBEsol": 404.17}, "shifts": [{"from": "the substrate's own line", "eV": {"r²SCAN": 1.45, "HSE06": 1.5, "PBEsol": 1.36}, "initial-state_part_in_r²SCAN_eV": 1.31, "final-state_part_in_r²SCAN_eV": 0.14}, {"from": "free SiH3(NSi2H6)'s N bonded to 3 Si", "eV": {"r²SCAN": 0.22, "HSE06": 0.29, "PBEsol": 0.16}, "initial-state_part_in_r²SCAN_eV": 1.63, "final-state_part_in_r²SCAN_eV": -1.41}], "in_r²SCAN": {"bader_charge_without_and_with_the_hole_e": [-2.3, -1.72], "species'_gain_of_bader_electrons_with_the_hole": 0.28, "correction_for_the_hole's_images_already_included_eV": 2.04}}, {"line": "N 1s", "atom": "N4", "which_is": "surface N bonded to 2 Si, and to Si of the species", "atoms_like_it_with_itself": 1, "bond_lengths_ang": {"Si": [1.75, 1.77], "species Si": [1.69]}, "height_over_the_clean_face's_outermost_heavy_atom_ang": -0.3, "binding_energy_eV": {"r²SCAN": 403.51, "HSE06": 403.55, "PBEsol": 403.64}, "shifts": [{"from": "the substrate's own line", "eV": {"r²SCAN": 0.88, "HSE06": 0.89, "PBEsol": 0.82}, "initial-state_part_in_r²SCAN_eV": 0.8, "final-state_part_in_r²SCAN_eV": 0.08}], "in_r²SCAN": {"bader_charge_without_and_with_the_hole_e": [-2.29, -1.72], "correction_for_the_hole's_images_already_included_eV": 1.9}}, {"line": "N 1s", "atom": "N5", "which_is": "surface N bonded to 2 Si, and to Si of the species", "atoms_like_it_with_itself": 2, "bond_lengths_ang": {"Si": [1.68, 1.8], "species Si": [1.78]}, "height_over_the_clean_face's_outermost_heavy_atom_ang": -0.2, "binding_energy_eV": {"r²SCAN": 403.91, "HSE06": 403.96, "PBEsol": 404.0}, "shifts": [{"from": "the substrate's own line", "eV": {"r²SCAN": 1.27, "HSE06": 1.3, "PBEsol": 1.18}, "initial-state_part_in_r²SCAN_eV": 1.35, "final-state_part_in_r²SCAN_eV": -0.08}], "in_r²SCAN": {"bader_charge_without_and_with_the_hole_e": [-2.27, -1.72], "range_of_the_like_atoms'_initial-state_shifts_from_this_one_eV": [0.0, 0.09], "correction_for_the_hole's_images_already_included_eV": 1.89}}, {"line": "Si 2p3/2", "atom": "Si6", "which_is": "surface Si bonded to H and 3 N", "atoms_like_it_with_itself": 2, "bond_lengths_ang": {"H": [1.48], "N": [1.64, 1.78, 1.79]}, "height_over_the_clean_face's_outermost_heavy_atom_ang": -0.2, "binding_energy_eV": {"r²SCAN": 105.84, "HSE06": 105.85, "PBEsol": 105.81}, "shifts": [{"from": "the substrate's own line", "eV": {"r²SCAN": -0.97, "HSE06": -0.96, "PBEsol": -0.91}, "initial-state_part_in_r²SCAN_eV": -1.01, "final-state_part_in_r²SCAN_eV": 0.04}], "in_r²SCAN": {"bader_charge_without_and_with_the_hole_e": [2.97, 2.76], "range_of_the_like_atoms'_initial-state_shifts_from_this_one_eV": [0.0, 0.26], "correction_for_the_hole's_images_already_included_eV": 1.87}}, {"line": "Si 2p3/2", "atom": "Si7", "which_is": "surface Si bonded to H and 3 N", "atoms_like_it_with_itself": 2, "bond_lengths_ang": {"H": [1.47], "N": [1.74, 1.75, 1.77]}, "height_over_the_clean_face's_outermost_heavy_atom_ang": -0.2, "binding_energy_eV": {"r²SCAN": 106.95, "HSE06": 106.97, "PBEsol": 106.87}, "shifts": [{"from": "the substrate's own line", "eV": {"r²SCAN": 0.14, "HSE06": 0.16, "PBEsol": 0.15}, "initial-state_part_in_r²SCAN_eV": 0.02, "final-state_part_in_r²SCAN_eV": 0.12}], "in_r²SCAN": {"bader_charge_without_and_with_the_hole_e": [2.96, 2.69], "range_of_the_like_atoms'_initial-state_shifts_from_this_one_eV": [0.0, 0.49], "correction_for_the_hole's_images_already_included_eV": 1.88}}], "agreement_of_the_functionals": {"shifts_whose_sign_they_agree_on": 10, "shifts_whose_sign_they_disagree_on": 0, "their_mean_span": "0.12 eV, or 16% of the shifts' mean size"}, "clean_face's_top_atoms'_binding_energies_in_r²SCAN_eV": ["N bonded to 3 Si, 0.0 Å deep: 404.16", "Si bonded to 3 N, 0.5 Å deep: 107.24", "N bonded to 2 Si, 0.2 Å deep: 401.74", "Si bonded to 4 N, 1.6 Å deep: 106.64", "N bonded to 3 Si, 1.7 Å deep: 402.12", "N bonded to 3 Si, 1.7 Å deep: 402.98"], "structure": {"about": "In Å, with z along the outward normal. The atoms with lines are numbered, and the rest of the species and the slab's nearest atoms follow.", "cell_ang": [[13.158, 0.0, 0.0], [-6.579, 11.395, 0.0], [0.0, 0.0, 20.0]], "atoms": ["Si1 0.00 0.00 0.00", "Si2 2.11 2.30 -0.30", "N3 1.63 0.66 -0.03", "N4 1.69 3.12 -1.71", "N5 -0.69 -0.31 -1.61", "Si6 -1.50 2.93 -1.69", "Si7 1.00 4.76 -1.65", "Si 2.99 -0.43 0.01", "H 2.74 -1.61 0.84", "H 4.14 0.28 0.64", "H 2.09 3.15 0.91", "H 3.73 2.12 -0.55", "H -0.87 0.85 0.82", "H 0.07 -1.31 0.68", "H 1.54 5.44 -0.48", "H -0.83 2.21 -0.59", "N -3.13 2.99 -1.69", "Si -1.51 -1.75 -1.92", "Si 4.91 2.25 -1.78", "N 1.49 5.51 -3.14", "Si 2.16 2.29 -3.17", "N -0.74 4.53 -1.53", "N 3.53 -0.73 -1.65", "N -0.88 2.13 -3.16", "Si -0.24 0.56 -3.12", "H 1.51 -2.09 -0.62", "N 3.88 2.05 -3.15", "N 5.88 0.78 -1.46", "N 5.80 3.59 -1.67", "N 1.49 0.69 -3.06", "N -0.66 -3.12 -1.47", "N -2.66 -1.66 -3.14", "Si -1.56 5.94 -1.95", "Si -4.03 3.14 -3.07", "N 1.72 3.13 -4.60", "Si -1.41 2.92 -4.61", "Si 5.18 -0.68 -1.95", "Si 1.01 4.72 -4.60"]}, "run_times": ["the ground state of a slab in VASP, in PBEsol and then r²SCAN and then HSE06, with its answer to a field (136 atoms): 1,346 s on 16 vCPUs (AMD EPYC).", "a core hole of a slab in VASP, in PBEsol and then r²SCAN and then HSE06, 7 runs (136 atoms): 619 to 859 s each on 16 vCPUs (AMD EPYC, Intel Xeon)."]}